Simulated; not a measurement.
{"material": "amorphous Hf₅₁Ti₄₉ oxide", "nominal_atomic_percent": {"Hf": 17.0, "O": 66.67, "Ti": 16.33}, "how_its_cells_were_made": "The learned potential PET-MAD-S 1.6 cooled 6 melts of about 100 atoms (starting temperature 3700 to 4200 K) at 81 to 280 K/ps, with its pressure corrected to DFT's, to 45% of their starting temperature, and then to 300 K in a few ps. VASP, in r²SCAN+rVV10 without spin, then relaxed each glass's atoms and volume at 0 K. Springs kept the hot anions from pairing. So fast a quench leaves more disorder than a real glass has, and the composition may really crystallise or unmix.", "cells": 6, "density": {"method": "The volume that VASP's r²SCAN+rVV10 gave after the learned potential's quench.", "known_error": "It was 4% from the measured density (root mean square) in 45 oxide glasses and dense films.", "g_per_cm3": 6.91}, "thermal_conductivity": {"method": "Calculated by the harmonic theory of Allen and Feldman, in r²SCAN+rVV10 without spin, by our plane-wave PAW DFT code. That relaxed each cell's atoms again at its volume, to 0.003 eV/Å, and found its force constants by perturbation theory, at 500 eV and Γ. They were interpolated to 4×4×4 wavevectors, with the long-ranged forces of the Born charges. A mode's diffusivity sums its couplings to the others by the heat flux, and we gave that sum's delta function a Gaussian's standard deviation of 1.2 meV, which is four spacings of the lower half of the modes. The modes have Bose–Einstein statistics, and the structure is frozen at every temperature. Anharmonicity, the long free paths of sound waves, any electrons' heat and a film's interfaces are left out.", "known_error": "It usually reads low, and it failed its check on films. For about 55 bulk oxide glasses at room temperature, it gave a median 0.8 of the measured value, and 0.65 to 1.1 for eight in ten. About a quarter of those were measured as diffusivities, which we multiplied by our own heat capacities. For 19 oxide and nitride films the median was 0.8 too, but that range was 0.5 to 1.6, and it predicted the changes between one laboratory's films no better than assuming none. In–Zn and In–Ga–Zn oxides read 0.45 to 0.75, and no oxide of Hf or Zr could be checked. Other temperatures are nearly unchecked, and the cold values can be much lower still, as Si₃N₄'s was at 100 K.", "numerical_tests": "In tests on three to fourteen oxide cells each, other k-points, a higher cutoff or HSE06 moved the value at 300 K by under 2%. Twice the atoms moved Al₂O₃'s by 2%, and SiO₂'s by −1 ± 8%. VASP's force constants, with our own sum, agreed within 3% in two cells.", "cautions": ["Some of these results are doubtful; see the notes after them."], "at_300_k_w_per_m_k": 0.91, "its_standard_error_over_the_cells": 0.02, "by_cell_at_300_k_w_per_m_k": {"1": 0.968, "2": 0.954, "3": 0.925, "4": 0.924, "5": 0.817, "6": 0.871}, "thermal_diffusivity_at_300_k_mm2_per_s": 0.348, "by_temperature_w_per_m_k": {"100 K": 0.405, "150 K": 0.586, "200 K": 0.728, "250 K": 0.833, "300 K": 0.91, "400 K": 1.01, "500 K": 1.06, "600 K": 1.1}, "notes_on_the_results": {"cautions": ["In cell 2, some interpolated modes away from Γ are imaginary, and are left out."]}}, "minimum_thermal_conductivity": {"method": "Cahill and Pohl's formula, for comparison, with the speeds of sound from Voigt's averages of VASP's r²SCAN+rVV10 elastic constants. For those a learned potential proposed how the ions follow a strain.", "known_error": "For about 75 oxides and nitrides, the value at 300 K was a median 1.0 times the measured one, and 0.7 to 1.6 for eight in ten. Such cells' Young's moduli average about a fifth under the measured ones, so the speeds are probably a tenth low.", "longitudinal_and_transverse_speeds_km_per_s": [5.02, 2.6], "at_300_k_w_per_m_k": 0.98, "at_high_temperature_w_per_m_k": 1.1}, "thermodynamics": {"method": "Our harmonic sums over the same r²SCAN+rVV10 modes of our DFT code, at constant volume.", "known_error": "They weren't checked against measurements. They leave out anharmonicity, expansion, the glass transition and the configurational entropy.", "heat_capacity_j_per_g_k": {"100 K": 0.146, "150 K": 0.227, "200 K": 0.292, "250 K": 0.342, "300 K": 0.378, "400 K": 0.425, "500 K": 0.451, "600 K": 0.468}, "vibrational_entropy_at_300_k_j_per_k_and_mole_of_atoms": 18.7, "zero_point_energy_mev_per_atom": 71.5}, "vibrations": {"method": "Our sums over the same harmonic r²SCAN+rVV10 modes and Allen–Feldman diffusivities of our DFT code, with the cells pooled. A participation ratio is 1 where all atoms share a mode's energy equally.", "known_error": "They weren't checked against measurements. In four cells of various glasses, VASP's wavenumbers agreed within about 5 cm⁻¹ (root mean square). So small a cell describes the lowest band poorly, and overstates a localised mode's participation ratio.", "columns": ["per cent of the modes", "their mean diffusivity in mm²/s", "per cent of the conductivity at 300 K", "their mean participation ratio at Γ", "per cent of the infrared intensity at Γ, by the Born charges of every cell"], "by_wavenumber_per_cm": {"0 to 50": [1.5, 0.9, 5.2, 0.18, 0.2], "50 to 100": [6.5, 0.489, 12.2, 0.2, 0.7], "100 to 150": [8.5, 0.379, 12.1, 0.25, 1.5], "150 to 200": [7.9, 0.337, 9.7, 0.37, 3.4], "200 to 250": [8.0, 0.318, 8.9, 0.4, 5.8], "250 to 300": [7.9, 0.319, 8.4, 0.41, 9.7], "300 to 350": [7.6, 0.328, 8.0, 0.41, 10.3], "350 to 400": [7.4, 0.32, 7.1, 0.4, 11.2], "400 to 450": [7.3, 0.321, 6.6, 0.39, 11.5], "450 to 500": [7.4, 0.304, 5.8, 0.37, 10.9], "500 to 550": [6.9, 0.28, 4.5, 0.35, 9.6], "550 to 600": [5.6, 0.279, 3.4, 0.33, 7.2], "600 to 650": [4.4, 0.307, 2.6, 0.31, 6.1], "650 to 700": [3.1, 0.309, 1.7, 0.3, 3.4], "700 to 750": [2.9, 0.342, 1.5, 0.28, 2.2], "750 to 800": [3.0, 0.294, 1.2, 0.22, 2.3], "800 to 850": [2.2, 0.251, 0.7, 0.16, 1.9], "850 to 900": [1.3, 0.214, 0.3, 0.11, 1.3], "900 to 950": [0.6, 0.119, 0.1, 0.04, 0.5], "950 to 1000": [0.1, 0.804, 0.1, 0.04, 0.4]}}, "dielectric_response": {"method": "Perturbation theory in r²SCAN+rVV10 by our DFT code, on a shifted 2×2×2 mesh, with the ions' part from the harmonic modes at Γ. One soft mode can dominate that part in a cell, so these are medians over every cell.", "known_error": "These weren't themselves checked against measurements. In 356 oxide cells both constants were a median 2% above those of a method in VASP, whose static constant erred by about 25% against measured oxides. That one was 1.6 to 1.8 times too high for five of nine films with much La or Zr, and only 0.4 to 0.6 of the four highest measured constants, those of Nb₂O₅, SrTa₂O₆, LaLuO₃ and a bismuth borate.", "electronic_dielectric_constant": 5.04, "static_dielectric_constant": 25.0, "mean_born_charges_e": {"Hf": 5.24, "O": -2.57, "Ti": 5.05}}, "notes_on_the_results": {"remarks": ["1 of the 6 melts showed Bragg peaks at first, and ended amorphous only when cooled again, faster."]}, "run_times": ["r²SCAN+rVV10 relaxation, perturbation theory with a field and Allen–Feldman sums in our DFT code, 6 runs (99 to 102 atoms): 614 to 716 s each on 16 vCPUs (AMD EPYC)."]}